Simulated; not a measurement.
{"formula": "Y2RhPt", "space_group": "Amm2", "property": "electric field gradients and quadrupole couplings", "method": {"name": "r²SCAN", "program": "dft", "known_error": "These runs use's own PAW data, which differ from the ground state's."}, "notes": ["The gradients are for atoms at rest. Vzz is the tensor's principal value of largest size. A site's number counts its element's sites in the structure's order.", "Spin–orbit coupling is left out, which can move the gradients at and beside Pt. In our tests it moved some heavy elements' by next to nothing, and Bi's in Bi₂Se₃ by over half.", "We haven't compared a gradient at Pt with measurement, so the known error doesn't cover it."], "caution": "Some of these results are doubtful; see the notes after them.", "values": {"sites": {"Y1": {"Vzz_1e21_V_per_m2": 1.65, "asymmetry": 0.25}, "Y2": {"Vzz_1e21_V_per_m2": 1.13, "asymmetry": 0.06}, "Rh": {"Vzz_1e21_V_per_m2": 3.66, "asymmetry": 0.42}, "Pt": {"Vzz_1e21_V_per_m2": 16.9, "asymmetry": 0.04, "Vzz_axis": "along b"}}}, "structure": {"cell": {"a": 4.272, "b": 3.807, "c": 10.632}, "sites": [["Y", "2a", 0, 0, 0], ["Y", "2b", 0.5, 0, 0.2828], ["Rh", "2a", 0, 0, 0.731], ["Pt", "2b", 0.5, 0, 0.5591]], "relaxed_in": "r²SCAN", "starting_structure": "a calculated one from the Alexandria database"}, "ground_state": {"method": "r²SCAN", "program": "dft", "energy_above_hull_meV_per_atom": 26, "magnetic_order": "none"}, "notes_on_the_results": {"notes": ["By Löwdin's projections in the DFT code, Pt's d orbitals hold 9.08 electrons, and dxy + dx²−y² − (dxz + dyz)/2 − dz² is −0.04, with z along the axis of Vzz. These counts move charge from anions to cations, so they compare only between sites with like neighbours, and to about 0.03 electron. A positive imbalance makes Vzz more positive, but uneven p orbitals, which aren't counted, often outweigh it.", "The gradient at Pt is what is left of large parts that cancel.", "At Y1, Y2 and Rh, a coarser mesh of k-points may change the gradient by up to a quarter, or by 0.04 × 10²¹ V/m² where it is small.", "The remaining notes are on the crystal's structure and ground state.", "Learned potentials relaxed some other structures of this formula and put them higher, and DFT didn't calculate them, so one may still be lower."]}, "run_times": {"this_property": ["r²SCAN single point with electric field gradients (4 atoms, 12,160 k-points): 4.0 min on 4 vCPUs (Intel Xeon).", "r²SCAN single point with electric field gradients on a coarser k-mesh as a check (4 atoms, 4,608 k-points): 66 s on 4 vCPUs (Intel Xeon).", "r²SCAN single point (4 atoms, 2,700 k-points): 48 s on 4 vCPUs (AMD EPYC).", "Together these used 24 vCPU-minutes."]}}